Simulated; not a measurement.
{"formula": "In8SbAs7", "space_group": "F-43m", "property": "surface energy and work function", "of": {"face": "(1 1 1)", "terminations": ["4 In, with SbAs3 at 0.91 Å beneath it as cut", "4 As, with In at 0.79 Å beneath it as cut"]}, "method": {"name": "r²SCAN+rVV10 on a slab", "program": "dft", "known_error": "In our r²SCAN tests, work functions were 0.2 eV too low on average and up to 0.7 (37 faces of 16 crystals), and five elements' mean surface energies within 21% of measurement; compounds' are untested."}, "notes": ["The surface stress is rough: in our test on one face of a metal, it went from 0.8 to 1.9 N/m with the mesh and the thickness.", "The cut breaks 6.1 In–As (2.63 to 2.65 Å) bonds per nm², for the two new faces together.", "The slab's two sides differ, so its energy and stress are their means, and any pair of numbers is in the order of the terminations.", "The slab is bare and stoichiometric. A learned potential (PET-OMat) chose its cut and starting positions, from which r²SCAN+rVV10 relaxed it, with its middle held. A reconstruction may have been missed, and no other thickness was tried.", "The values leave out spin–orbit coupling."], "caution": "Some of these results are doubtful; see the notes after them.", "values": {"mean_surface_energy_J_per_m2": 1.03, "work_function_eV": [3.3, 5.84], "mean_tensile_surface_stress_averaged_over_directions_N_per_m": 0.2, "outer_atoms_move_out_from_slab_middle_A": [{"In": {"least": -0.6, "greatest": 1.06}}, {"As": {"least": -0.08, "greatest": 0.25}}]}, "structure": {"cell": {"a": 12.278}, "sites": [["In", "16e", 0.1295, 0.1295, 0.1295], ["In", "16e", 0.6247, 0.6247, 0.6247], ["Sb", "4a", 0, 0, 0], ["As", "4b", 0.5, 0.5, 0.5], ["As", "24g", 0.5005, 0.25, 0.25]], "relaxed_in": "r²SCAN+rVV10", "starting_structure": "an ordered model of a disordered alloy, made by putting other elements into a structure from the Materials Project or the Crystallography Open Database and relaxing it with the learned potential PET-OMat", "slab": {"atoms": 32, "thickness_A": 14.2, "surface_cell": {"a": 8.68, "b": 8.68, "gamma": 120.0}}}, "ground_state": {"method": "r²SCAN+rVV10", "program": "dft", "energy_above_hull_meV_per_atom": 12, "magnetic_order": "none"}, "notes_on_the_results": {"notes": ["Relaxing moves In atoms by up to 1.1 Å, so the values are of a face that has rearranged, and may no longer end as it was cut.", "Another cut of this face gives 0.88 J/m², as the mean of its two sides.", "The remaining notes are on the crystal's structure and ground state.", "The ground state's bands, in r²SCAN+rVV10, touch or overlap only slightly, and that functional can close a real gap."]}, "run_times": {"this_property": ["The learned potential PET-OMat, first guess at the structure, which DFT may not use (16 atoms): 13 s on 4 vCPUs (AMD EPYC).", "The learned potential PET-OMat, screening and relaxations of candidate slabs, 3 runs (at most 112 atoms): from 67 s (1 face) to 2.3 min (7 faces) on 16 vCPUs, summing to 4.8 min.", "r²SCAN+rVV10 relaxation in a fixed cell, 4 runs (cell with vacuum): from 37 s (32 atoms, 25 k-points, 7 steps) to 15 min (64 atoms, 15 k-points, 20 steps) on 16 vCPUs (AMD EPYC), summing to 17 min.", "r²SCAN+rVV10 single point, 8 runs: from 32 s (32 atoms, 49 k-points, cell with vacuum) to 4.2 min (64 atoms, 28 k-points, cell with vacuum) on 16 vCPUs (AMD EPYC), summing to 15 min.", "r²SCAN+rVV10 single point with band energies, 2 runs (cell with vacuum): 86 s (32 atoms, 49 k-points, bands at 16 k-points) and 2.4 min (48 atoms, 35 k-points, bands at 14 k-points) on 16 vCPUs (AMD EPYC).", "Together these used 11 vCPU-hours.", "These runs were for 4 cuts of its faces together."]}}